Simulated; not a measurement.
{"formula": "C28H26N4NiO10", "space_group": "P-1", "property": "band gap", "method": {"name": "HSE06, without phonons or spin–orbit coupling", "program": "dft", "known_error": "In our tests on 44 magnetic insulators of 3d metals, HSE06 missed the measured gap, mostly an edge of absorption, by 0.7 eV on average, and was usually too wide."}, "notes": ["The least direct gap is taken within one spin.", "Excitations within a partly filled d shell can absorb light far below this gap.", "Coordinates of k are in the reciprocal axes of the conventional cell.", "The remaining notes are on the crystal's structure and ground state.", "r²SCAN+rVV10 can choose the wrong magnetic order, or give one to a crystal that really has none."], "caution": "The crystal's structure or ground state is in some doubt; see the notes after the results.", "structure": {"cell": {"a": 7.745, "b": 9.528, "c": 9.771, "alpha": 76.6, "beta": 71.56, "gamma": 85.95}, "sites": [["N", "2i", 0.002, 0.912, 0.2113], ["N", "2i", 0.3295, 0.8658, 0.5629], ["H", "2i", -0.0093, 0.5161, 0.1826], ["H", "2i", 0.0162, 0.7444, 0.6065], ["H", "2i", 0.195, 0.6464, 0.2648], ["H", "2i", 0.2476, 0.2986, 0.4712], ["H", "2i", 0.2487, 0.1879, 0.727], ["H", "2i", 0.2215, 0.8347, 0.8914], ["H", "2i", 0.254, 1.0005, 0.1689], ["H", "2i", 0.2307, 0.8043, 0.6448], ["H", "2i", 0.3247, 0.4811, 0.7498], ["H", "2i", 0.3557, 0.9667, 0.844], ["H", "2i", 0.3833, 0.6587, 0.8525], ["H", "2i", 0.4155, 0.2125, 0.0616], ["H", "2i", 0.4284, 0.9045, 0.5935], ["Ni", "1a", 0, 0, 0], ["C", "2i", 0.0139, 0.7925, 0.4952], ["C", "2i", 0.0604, 0.2676, 0.0866], ["C", "2i", 0.1281, 0.4788, 0.1753], ["C", "2i", 0.1338, 0.2325, 0.5474], ["C", "2i", 0.1355, 0.1705, 0.6901], ["C", "2i", 0.1448, 0.9352, 0.2521], ["C", "2i", 0.1566, 0.8787, 0.3933], ["C", "2i", 0.1897, 0.3549, 0.1199], ["C", "2i", 0.2403, 0.5506, 0.2218], ["C", "2i", 0.3195, 0.9176, 0.4271], ["C", "2i", 0.3668, 0.3062, 0.1076], ["C", "2i", 0.4156, 0.498, 0.2147], ["C", "2i", 0.4627, 0.4327, 0.7317], ["C", "2i", 0.4786, 0.3771, 0.1561], ["O", "2i", 0.107, 0.7197, 0.8475], ["O", "2i", 0.1267, 0.1834, 0.0008], ["O", "2i", 0.2597, 0.9135, 0.9268], ["O", "2i", 0.4373, 1.0001, 0.3306], ["O", "2i", 0.4955, 0.6679, 0.329]], "relaxed_in": "r²SCAN+rVV10", "starting_structure": "a measured one from the Crystallography Open Database"}, "values": {"band_gap_eV": 3.6, "gap_type": "between opposite spins", "valence_top_at": "zone-boundary point k = (0.5, 0.5, 0.5)", "conduction_bottom_at": "zone-boundary point k = (0.5, 0.5, 0.5)", "least_direct_gap_eV": 3.61, "least_direct_gap_at": "zone-boundary point k = (0.5, 0.5, 0.5)"}, "ground_state": {"method": "r²SCAN+rVV10", "program": "dft", "energy_above_hull_meV_per_atom": 183, "band_gap_eV": 2.03, "magnetic_order": "ferromagnetic", "kind_of_order_is_decided_in_this_method": false}, "notes_on_the_results": {"notes": ["The valence top is in the majority spin, and the conduction bottom in the other.", "The remaining notes are on the crystal's structure and ground state.", "The magnetic order is undecided, since the lowest states are too close to rank with confidence. The spins lie 7.7 Å or more apart and hardly couple, so they would be paramagnetic at all but the lowest temperatures."]}, "run_times": {"this_property": ["HSE06 single point with band energies (69 atoms, 12 k-points, bands at 8 k-points, spin-polarised): 4.5 min on 32 vCPUs (Intel Xeon)."]}}